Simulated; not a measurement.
{"formula": "CuZn5", "space_group": "P-62m", "property": "relaxed structure and formation energy", "method": {"name": "r²SCAN", "program": "dft", "known_error": "On alloys and other crystals with few anions or none in our tests, it missed measured formation enthalpies by 0.05 eV per atom and volumes by 1.5% on average. Its competing phases and elements may have used any of our builds. Put on one zero, their energies agreed within 0.13 meV per atom in nine of ten, but about one magnetic run in fifty ended in another state."}, "notes": ["A learned potential took the relaxation's first steps, and DFT finished it. No distortion of lower symmetry was looked for, except any that an order of spins or orbitals brings, so the crystal may be unstable against one.", "The hull is built from a list of measured and predicted phases of these elements, in the same method. Most of those were relaxed by a learned potential and then loosely by DFT, which in a few left the potential's cell as it was.", "In our tests the cohesive energies of 22 transition metals missed by 0.4 eV per atom on average, and a compound carries its elements' errors in proportion.", "The states at the Fermi level are averaged over about 0.1 eV.", "A label such as Zn1 counts that element's sites, in the structure's order.", "The formation energy is relative to fcc Cu and hcp Zn.", "Our list of phases has no other structure of this formula, so none was compared."], "values": {"formation_energy_eV_per_atom": -0.062, "energy_above_hull_meV_per_atom": 0, "cohesive_energy_eV_per_atom": 1.94, "band_gap_eV": 0.0, "states_at_fermi_level_per_eV_per_atom": 0.16, "unenhanced_sommerfeld_coefficient_mJ_per_K2_per_mol_of_atoms": 0.38, "density_g_per_cm3": 8.06, "volume_Å3_per_atom": 13.41, "magnetic_order": "none", "dimensions_of_bonding": 3, "is_polar": false, "nearest_neighbours_Å": {"Cu–Zn": 2.61, "Zn–Zn": 2.64}, "neighbours": {"Cu": "12 Zn (6 at 2.61 and 6 at 2.71 Å) [anticuboctahedron]", "Zn1": "9 Zn (6 at 2.64 and 3 at 2.71 Å) and 3 Cu at 2.71 Å [anticuboctahedron]", "Zn2": "2 Cu at 2.61 Å and 10 Zn (4 at 2.64, 2 at 2.65 and 4 at 2.74 Å) [anticuboctahedron]"}, "lowest_mixture_of_other_formulas": [{"formula": "CuZn7", "space_group": "P-6m2", "share_of_atoms": 0.794, "formation_energy_eV_per_atom": -0.048, "structure_is_from": "Alexandria"}, {"formula": "Cu17Zn35", "space_group": "P1", "share_of_atoms": 0.206, "formation_energy_eV_per_atom": -0.115, "structure_is_from": "the Materials Project"}], "energy_above_that_mixture_meV_per_atom": 0}, "structure": {"cell": {"a": 4.691, "c": 4.221}, "sites": [["Cu", "1a", 0, 0, 0], ["Zn", "2c", "1/3", "2/3", 0], ["Zn", "3g", 0.3263, 0, 0.5]], "relaxed_in": "r²SCAN", "before_relaxation": {"source": "a calculated one from the Open Quantum Materials Database", "space_group": "P-62m", "cell": {"a": 4.74, "c": 4.278}, "sites": [["Cu", "1a", 0, 0, 0], ["Zn", "2c", "1/3", "2/3", 0], ["Zn", "3g", 0.3256, 0, 0.5]]}}, "notes_on_the_results": {"notes": ["The relaxed crystal is itself among the listed phases, one from OQMD.", "No lower state came from starting with parallel spins."]}, "run_times": {"relaxation_and_ground_state": ["The learned potential PET-MAD, first guess at the structure, which DFT may not use (6 atoms): 11 s on 4 vCPUs (AMD EPYC).", "r²SCAN single point, 5 runs (6 atoms): from 7 s (150 k-points, spin-polarised) to 16 s (1,452 k-points) on 4 vCPUs (AMD EPYC), summing to 49 s.", "r²SCAN relaxation (6 atoms, 576 k-points, 5 steps): 14 s on 4 vCPUs (AMD EPYC).", "r²SCAN relaxation (6 atoms, 1,452 k-points, 4 steps): 8 s on 16 vCPUs (AMD EPYC).", "r²SCAN single point with band energies (6 atoms, 810 k-points, bands at 224 k-points): 13 s on 4 vCPUs (AMD EPYC).", "Together these used 7.9 vCPU-minutes."]}}